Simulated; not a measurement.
{"formula": "MgS", "space_group": "F-43m", "property": "relaxed structure and ground state", "method": {"name": "revPBE+D3", "program": "dft", "in_general": "The crystal is relaxed with density functional theory in a plane-wave PAW code, using revPBE+D3, with spin. That is revPBE, a GGA functional, with the D3(BJ) correction for dispersion forces. DFT starts from a learned potential's guess (PET-MAD or PET-OMat) where that lies near the starting structure, and from the starting structure too where the guess goes far. A few collinear magnetic orders are tried wherever a moment survives, and the relaxation keeps the starting symmetry unless such an order lowers it. All this is at 0 K, for perfectly ordered crystals, without zero-point energy, spin–orbit coupling or a Hubbard U."}, "values": {"volume_Å3_per_atom": 21.96, "density_g_per_cm3": 2.13, "formation_energy_eV_per_atom": -1.459, "band_gap_eV": 3.79, "least_direct_gap_eV": 3.79, "magnetic_order": "none"}, "structure": {"cell": {"a": 5.6}, "sites": [["Mg", "4a", 0, 0, 0], ["S", "4c", 0.25, 0.25, 0.25]], "relaxed_in": "revPBE+D3", "starting_structure": "a calculated one from the Open Quantum Materials Database", "before_relaxation": {"space_group": "F-43m", "cell": {"a": 5.68}, "sites": [["Mg", "4a", 0, 0, 0], ["S", "4c", 0.25, 0.25, 0.25]]}}, "notes_on_the_results": {"notes": ["Relaxed MgS: space group F-43m, 2 atoms in the primitive cell, 21.96 Å³ per atom, 2.13 g/cm³", "Neighbours: Mg has 4 S at 2.43 Å [MgS₄ tetrahedron]. S has 4 Mg at 2.43 Å. The shortest Mg–Mg distance is 3.96 Å.", "Formation energy: −1.459 eV per atom, from hcp Mg (space group P6_3/mmc) and orthorhombic S₈ (space group Fddd).", "Magnetism: no moments survive from a start with parallel spins.", "Band gap (revPBE+D3): 3.79 eV, direct, at Γ."]}, "run_times": {"this_calculation": ["revPBE+D3 single point, 2 runs (2 atoms): 3 s (6×6×6 k-mesh, spin-polarised) and 3 s (1,024 k-points) on 4 vCPUs (AMD EPYC).", "revPBE+D3 relaxation (2 atoms, 6×6×6 k-mesh, 4 steps): 3 s on 4 vCPUs (AMD EPYC).", "revPBE+D3 single point with band energies, 2 runs (2 atoms, 6×6×6 k-mesh): 3 s (bands at 68 k-points) and 3 s (bands at 9 k-points) on 4 vCPUs (AMD EPYC).", "s-dftd3, D3 dispersion energies at several volumes (2 atoms): 1 s on 4 vCPUs (AMD EPYC).", "Together these used 64 vCPU-seconds."]}}